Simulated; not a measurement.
{"formula": "Ba3Hf2O7", "space_group": "I4/mmm", "property": "point defect", "of": {"defect": "Hf on Ba's site", "site": ["Ba", "4e", 0, 0, 0.1861]}, "method": {"name": "r²SCAN supercell at one k-point, searched from several starting structures in PBEsol, relaxed in VASP, given its energies by single points in our DFT code, corrected for its size, and set against HSE06's band edges", "program": "VASP 6.6.1 for the supercells' structures, with our DFT code for their energies, our DFT code for the band edges and the permittivity, and pydefect 0.10.1 for the correction", "known_error": "This sort of defect wasn't checked systematically, but donors' levels deeper than 0.1 eV were 0.4 eV from measured ones on average, and anion vacancies' 0.6 eV; formation energies were 0.5 eV off for Schottky and Frenkel pairs, nearly all in halides, and a like calculation of neutral oxygen vacancies was 0.8 eV off. All those tests but the oxygen vacancies' had VASP's energies for the supercells, and not our DFT code's. The cells weren't relaxed again in our DFT code, which would usually change the energies only slightly. A capture's relaxation and emission peak are more sensitive to that."}, "notes": ["The remaining notes are on the crystal's structure and ground state.", "The gap in r²SCAN is typically 20 to 30% too narrow, by our tests."], "caution": "Some of these results are doubtful; see the notes after them.", "structure": {"cell": {"a": 4.174, "c": 21.815}, "sites": [["Ba", "2a", 0, 0, 0], ["Ba", "4e", 0, 0, 0.1861], ["Hf", "4e", 0, 0, 0.4032], ["O", "2b", 0, 0, 0.5], ["O", "4e", 0, 0, 0.3078], ["O", "8g", 0, 0.5, 0.0958]], "relaxed_in": "r²SCAN", "starting_structure": "a calculated one from the Materials Project"}, "values": {"host_band_gap_eV": 5.19, "stable_charges": [2, 1, 0], "further_charges_may_be_stable": true, "transition_levels": [{"charges": "+2/+1", "above_valence_band_eV": 4.41, "below_conduction_band_eV": 0.78}, {"charges": "+1/0", "above_valence_band_eV": 4.47, "below_conduction_band_eV": 0.72}], "formation_energy_with_fermi_level_at_valence_band_top_eV": {"+2": -4.41, "+1": 0.0, "0": 4.47}, "formation_energy_with_fermi_level_in_mid_gap_eV": 0.78, "growth_for_these_energies": {"favours_the_defect": "most", "chemical_potentials_from_elements_at_0_K_eV": {"Hf": -1.16, "Ba": 0.0}, "in_equilibrium_with": ["elemental Ba", "solid Ba₄Hf₃O₁₀ from the Materials Project"]}, "opposite_growth": {"chemical_potentials_from_elements_at_0_K_eV": {"Hf": -10.44, "Ba": -4.55}, "in_equilibrium_with": ["O₂ gas at 1000 K and 1 bar", "solid Ba₂HfO₄ from the Materials Project"], "adds_to_formation_energy_eV": 4.73}, "unpaired_electrons": {"+2": 0, "+1": 1, "0": 0}, "capture_of_a_carrier": {"charge_before": 1, "captures": "hole", "zero_phonon_line_eV": 4.41, "relaxation_energy_eV": 1.91, "mean_phonon_energy_meV": 35, "huang_rhys_factor": 54.3, "classical_barrier_to_nonradiative_capture_eV": 0.81, "emission_peak_if_radiative_eV": 2.5, "emission_width_at_300_K_eV": 0.79}}, "ground_state": {"method": "r²SCAN", "program": "our DFT code", "energy_above_hull_meV_per_atom": 0, "magnetic_order": "none"}, "notes_on_the_results": {"notes": ["Charges from +3 to 0 were calculated, in a supercell of 108 atoms whose images lie 12.5 Å apart. There, at one mean-value k-point, away from Γ, VASP relaxed 17 defect structures with PBEsol, and then, with r²SCAN, the best at each charge that the defect held. A relaxation stops, often at its first step in the second functional, once it is predicted to gain under 4 meV more in the first or 8 meV in the second, and that gain is counted. One that runs out of steps may have up to 50 meV left. The size correction (after Kumagai and Oba) uses a static permittivity of 22 to 34 by axis. Of two sites it is on the one that is lowest at a charge of +2, by 0.84 eV in PBEsol. Its other charges were started only there, and on another site its levels may differ.", "Aligned by the mean electrostatic potential, HSE06's valence-band top lies 0.71 eV below r²SCAN's, and its conduction-band bottom 0.33 eV above r²SCAN's, whose gap is 4.14 eV with the supercell's settings. These values leave out spin–orbit coupling, which narrows the ground state's gap by 0.04 eV. Unless it is said below, a deep level stays put while those edges move, so its depth changes by that edge's shift.", "The formation energies and levels are from single points in our DFT code with r²SCAN, at the same k-point, on the structures that VASP relaxed: the perfect cell's and the defect's at charges of +2, +1 and 0. The elements' energies are our DFT code's too, as the chemical potentials are. The structures, the spins, the orbitals that decide which states count and the relaxation that follows a capture are VASP's. So are r²SCAN's own gap and band edges above, and the energy by which the perfect crystal traps a carrier, which therefore compares only roughly with the energies here.", "At a charge of +2, it has 6 O at 1.95 to 2.43 Å, where Ba had 9 O at 2.66 to 2.95 Å (of which 3 O are now 3.44 to 3.73 Å away), and lies 0.7 Å off the site, and one O atom has moved 1.0 Å towards the defect's site. At a charge of +1, with one unpaired electron and 76% of the atoms' spin on one Hf, it has 4 O at 1.99 to 2.27 Å, where Ba had 9 O at 2.66 to 2.95 Å (of which 5 O are now 3.32 to 3.83 Å away), and lies 0.9 Å off the site. At a charge of 0, it has 4 O at 2.03 to 2.33 Å, where Ba had 9 O at 2.66 to 2.95 Å (of which 5 O are now 3.52 to 4.02 Å away), and lies 1.1 Å off the site.", "At a charge of +1 the defect can capture a hole from the valence-band top, which frees 4.41 eV. The atoms then move, by 9.4 amu^½ Å in mass-weighted distance, and give 1.91 eV to phonons, so the emission peaks at 2.50 eV. Of that relaxation, 0.37 eV is the correction for the cell's size, mostly for the ions' polarisation beyond it. The motion and its forces are only those within the cell. By the forces that set off that motion, the phonons' mean energy is 35 meV, and so the Huang–Rhys factor is 54. That makes the band 0.61 eV wide at half its height in the cold, and 0.79 eV at 300 K. The two states' parabolas cross 0.81 eV up, which is the classical barrier to capture without light. Any error in HSE06's gap passes into these energies. Stiff modes rule the phonons' mean energy, so the Huang–Rhys factor is a lower bound. This isn't the light of a transition within Hf's own d or f shells, which wasn't calculated. The hole is taken from its band's edge, though by this method it first traps itself in this crystal, by 0.48 eV, which would lower the zero-phonon line by as much. In our tests in GaN, this method's emission peaks were 0.15 to 0.9 eV too low.", "Where Hf has a partly filled d or f shell, its levels are less sure, since r²SCAN misplaces such a shell. No run was made at a negative charge, since the search stops where PBEsol shows no level of the defect's own for more electrons, so such a state isn't ruled out.", "O₂ is taken as no richer than at 1000 K and 1 bar, and all else is at 0 K. With the Fermi level less than 2.20 eV above the valence-band top its energy is below zero, so it would form until it had pushed the Fermi level back.", "The charge +1 is stable by only 0.03 eV, which is within this method's error, so it may not be stable at all. Each charge's spin was chosen at a k-point that splits degenerate levels, and in PBEsol unless another came close there, so a higher one may be the true one. Only the nearest neighbours are listed, so longer bonds may be left out. HSE06 often makes so wide a gap too narrow, by a few tenths of an eV or, in the widest, by over 2 eV, so levels may lie further from one edge or both than is given, and one just inside the true gap may be missed. The edges' error also passes into the formation energies of charged states, and of those with a shallow or localised carrier."]}, "run_times": {"this_property": ["Our DFT code, r²SCAN single point, 5 runs: from 14 s (12 atoms, 64 k-points) to 2.5 min (108 atoms, 1 k-point, spin-polarised, charged cell) on 4 vCPUs, summing to 7.0 min.", "Our DFT code, HSE06 single point with band energies (12 atoms, 25 k-points, bands at 5 k-points): 24 s on 16 vCPUs (AMD EPYC).", "Our DFT code, r²SCAN single point with band energies (12 atoms, 147 k-points, bands at 4 k-points): 14 s on 4 vCPUs (Intel Xeon Platinum 8488C).", "Our DFT code, r²SCAN DFPT Γ-point phonons, permittivity and Born charges with their ground state (12 atoms, 64 k-points, further k-points of its own for the field's response): 27 s on 16 vCPUs (Intel Xeon).", "pydefect, finite-size charge corrections, 15 runs: 2 to 4 s each on 4 vCPUs, summing to 41 s.", "Its runs, timed or not, include those on the perfect crystal, and any on an element, but not those behind its hull of competing phases."]}}